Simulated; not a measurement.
{"series": "Loss of OH from Ga(OH)ₙMe₃₋ₙ as a radical, in the gas", "what_changes": "the number of OH ligands, n", "about": "These values are gathered from the members' own records, and the series may have further members that aren't given here. A pair of members is compared in the methods that have both. The methods disagree on it if two put it in opposite orders, each by more than any stated margin, and it's otherwise too close to tell if one is within that margin. Signs are counted likewise. A percentage is null where the mean size is within the margin. Agreement between methods doesn't show that they're right.", "quantities": [{"quantity": "the reaction's enthalpy at 298 K, in kJ/mol", "methods_and_checks": ["Single points, in Gaussian bases, on PBE0-D3(BJ) structures, with shared vibrational and spin–orbit terms. CCSD(T) is in a triple-zeta basis, with MP2's correction to quadruple zeta. A member may never have been made. The check that follows covers only the members that are marked as within it. On 36 measured main-group bond enthalpies (nearly all to H, halogens or alkyls, and none of them to Ga or In), ωB97M-V is off by a mean of 10 kJ/mol (3.1%), and passes the marks that were set beforehand."], "members": [{"member": "GaMe2(OH)", "ωB97M-V": 453.6, "PBE0-D3(BJ)": 441.2, "r²SCAN-D4": 443.2, "ωB97M(2)": 462.2, "CCSD(T)": 462.3}, {"member": "GaMe(OH)2", "ωB97M-V": 434.6, "PBE0-D3(BJ)": 422.9, "r²SCAN-D4": 422.3, "ωB97M(2)": 443.2, "CCSD(T)": 445.3}, {"member": "Ga(OH)3", "ωB97M-V": 419.9, "PBE0-D3(BJ)": 408.4, "r²SCAN-D4": 405.2, "ωB97M(2)": 428.3, "CCSD(T)": 433.2}], "agreement": {"margin": 4.0, "all methods": {"on_each_member's_sign": {"agree": 3, "disagree": 0}, "on_each_pair's_order": {"agree": 3, "disagree": 0}}, "PBE0-D3(BJ) against ωB97M-V": {"on_each_member's_sign": {"agree": 3, "disagree": 0}, "on_each_pair's_order": {"agree": 3, "disagree": 0}, "mean_difference": -11.9, "mean_absolute_difference_as_percent_of_the_mean_size": 2.7, "mean_absolute_difference_in_changes_between_members_as_percent_of_their_mean_size": 2.7}, "r²SCAN-D4 against ωB97M-V": {"on_each_member's_sign": {"agree": 3, "disagree": 0}, "on_each_pair's_order": {"agree": 3, "disagree": 0}, "mean_difference": -12.5, "mean_absolute_difference_as_percent_of_the_mean_size": 2.9, "mean_absolute_difference_in_changes_between_members_as_percent_of_their_mean_size": 12.8}, "ωB97M(2) against ωB97M-V": {"on_each_member's_sign": {"agree": 3, "disagree": 0}, "on_each_pair's_order": {"agree": 3, "disagree": 0}, "mean_difference": 8.53, "mean_absolute_difference_as_percent_of_the_mean_size": 2.0, "mean_absolute_difference_in_changes_between_members_as_percent_of_their_mean_size": 0.6}, "CCSD(T) against ωB97M-V": {"on_each_member's_sign": {"agree": 3, "disagree": 0}, "on_each_pair's_order": {"agree": 3, "disagree": 0}, "mean_difference": 10.9, "mean_absolute_difference_as_percent_of_the_mean_size": 2.5, "mean_absolute_difference_in_changes_between_members_as_percent_of_their_mean_size": 13.6}}}, {"quantity": "the length of the bond that breaks, in Å", "methods_and_checks": ["Relaxed in PBE0-D3(BJ), in the DFT code. On 33 measured gas-phase bond lengths, PBE0-D3(BJ) is off by a mean of 0.009 Å (0.5%), and passes the marks that were set beforehand."], "members": [{"member": "GaMe2(OH)", "PBE0-D3(BJ)": 1.796}, {"member": "GaMe(OH)2", "PBE0-D3(BJ)": 1.785}, {"member": "Ga(OH)3", "PBE0-D3(BJ)": 1.766}]}]}